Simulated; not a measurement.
{"formula": "Tb7MnBr12", "space_group": "R-3", "property": "a calculation that gave no result", "of": {"calculation": "the phonons' Boltzmann equation", "settings": {"functional": "r2SCAN", "temperature": 300, "grain": 100}}, "method": {"name": "the phonons' Boltzmann equation, for the crystal as relaxed in r²SCAN+rVV10", "program": "our DFT code"}, "notes": ["The remaining notes are on the crystal's structure and ground state.", "Tb is calculated as trivalent, with its 4f electrons held in the core, so their moment and levels are left out. Its PAW file is pslibrary's, regenerated with an added f projector that was set by agreement with VASP.", "Without a U, the gap in r²SCAN+rVV10 of a compound with moments on an open d shell can be several times too narrow.", "r²SCAN+rVV10 can choose the wrong magnetic order, or give one to a crystal that really has none."], "structure": {"cell": {"a": 14.52, "c": 10.101}, "sites": [["Tb", "3a", 0, 0, 0], ["Tb", "18f", 0.0453, 0.1675, 0.3518], ["Mn", "3b", 0, 0, 0.5], ["Br", "18f", 0.0174, 0.5872, 0.1605], ["Br", "18f", 0.0493, 0.179, 0.8427]], "relaxed_in": "r²SCAN+rVV10", "starting_structure": "a calculated one from the Materials Project"}, "ground_state": {"method": "r²SCAN+rVV10", "program": "our DFT code", "energy_above_hull_meV_per_atom": 23, "magnetic_order_without_4f_moments": "antiferromagnetic"}, "notes_on_the_results": {"notes": ["The conductivity isn't settled, since in 4 of the 18 pairs of displaced supercells the electrons settled with other magnetic moments than the crystal's at rest."]}, "run_times": {"this_calculation": ["Drawing of randomly displaced supercells: 3 s on 4 vCPUs (AMD EPYC).", "Our DFT code, r²SCAN+rVV10 single point, 16 runs (spin-polarised): from 5.4 min (200 atoms, 2×2×2 k-mesh) to 18 min (200 atoms, 12 k-points) on 32 vCPUs, summing to 2.7 h.", "Our DFT code, r²SCAN+rVV10 single point, 24 runs (spin-polarised): from 3.6 min (120 atoms, 2×2×2 k-mesh) to 17 min (200 atoms, 6 k-points) on 16 vCPUs (AMD EPYC), summing to 3.6 h.", "Together these used 146 vCPU-hours."]}}